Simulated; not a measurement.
{"fragment": "AlCl3", "formula": "AlCl3", "covered_by": "F*, 10 in the cell, or 9.8 a nm²", "face": "IrAl(110)", "about": "Part of a network of reactions for the thermal atomic layer deposition of IrAl on itself. The slab was cut from the crystal at rev-vdW-DF2's lattice (a = 3.006 Å), and is 6.5 Å thick, with its lowest 50% of atoms held and Al and Ir outermost. In rev-vdW-DF2 it had the lowest surface energy, by only 1 to 3%, of 8 endings of 5 low-index faces that aren't polar, each in its smallest cell, at chemical potentials midway between those of the film's equilibria with its two neighbouring solids. In rev-vdW-DF2's tests of this slab with Cl, CO and an adatom, a finer k-mesh than the energies' moved an energy of adsorption by up to 0.04 eV (2.2%), a wider cell (where the site was the same) by 0.02 eV (1.0%), and more held layers by 0.08 eV (4.1%), where the percentages are of those energies' mean size.", "method": "Plane-wave PAW DFT in our DFT code. rev-vdW-DF2 made the structures and vibrations, from starts that learned potentials proposed, and r²SCAN+rVV10, optB88-vdW and RPBE are single points on those structures. optB88-vdW is close kin to rev-vdW-DF2, so their agreement shows little. RPBE has no dispersion, so it binds large fragments too weakly, to the slab and to each other. A star marks what is adsorbed. Energies are electronic, with no zero-point energy unless they say so. PET-MAD ran with D3 dispersion. The slab is Al32Ir32, with its lowest 32 atoms held, in a cell of 1.02 nm² by 27.5 Å, with a dipole correction. Its k-mesh is 2×2 shifted for structures and 3×3 for energies, which are extrapolated from a Gaussian smearing of 0.2 eV. Each energy had a search for lower electronic states. rev-vdW-DF2's also tested for a magnet, and the other methods have spin only where it found one. In a bond or a structure the slab's atoms are marked (s) and the layer's (l), and z is from the slab's highest atom under the layer alone. Atoms count as bonded within 1.22 times the sum of their covalent radii plus 0.1 Å, and hollows of different stacking aren't told apart. Wavenumbers are with the slab held still, so by the reduced mass the stretch of a bond to one of its atoms is too low, by up to about half where that atom is much the lighter. The layer is held still too, so the stretch of a heavy atom's bond to one of its light atoms can be several times too low. The layer's copies are spectators, and whatever the equation names is added to them. Every structure has that same count, which stay whole on the slab but are arranged anew, and its energy is taken against the layer alone, as its own search arranged it, which needn't be the lowest way. What is added can squeeze the spectators into the rest of a small cell, which can cost more than on a wide face at this coverage. Only a metal atom that is added, bare or in a complex, may bond to spectators, and not if one of its ligands is their like. Any other bond to one counts as another species, and so as another step. Whether such a layer would form, or last at a process's temperature, isn't tested here.", "the_layer_alone_in_rev-vdW-DF2": {"copies_by_their_bonds": {"F to 1 Al": 4, "F to 2 Al and 1 Ir": 2, "F to 1 Al and 1 Ir": 2, "F to 2 Al": 2}, "it_rebuilds_the_face": "It moves atoms of the slab by up to about 1.5 Å."}, "known_errors": ["Against 9 binding energies of H, O and small molecules on Ru, Rh and Ir, derived from measurements, the mean absolute error was 0.33 eV (29% of the mean size) in rev-vdW-DF2, 0.49 (43%) in r²SCAN+rVV10, 0.33 (29%) in optB88-vdW and 0.29 (25%) in RPBE. In rev-vdW-DF2, all of them were too strong. RPBE's error is mostly that of NH₃ and two alkanes, which it binds too weakly or not at all. In rev-vdW-DF2, 7 differences between them of over 0.2 eV (0.61 on average) were 25% off, and 100% had the right sign. So rev-vdW-DF2 missed our pass mark (0.2 eV and 25%, with differences under 50% off and 85% right in sign). Trends between faces are barely tested. No measured case had a halogen, a precursor or a large ligand, or was on Mo or a compound.", "In all 26 whole reactions that were checked against tabulated enthalpies (of metal halides, carbonyls and RuO₄), all four methods put the way from the gaseous precursor to the film too far uphill, by a mean 1.6 to 1.9 eV a molecule (47% to 57% of the mean size). Their spread doesn't show this error, and how it's shared among the steps is unknown.", "That check is of clean faces. Among spectators only two values were checked, water's binding among O on Ru and CO's barrier to burning among O on Rh (with 0.44 of a layer, against the measured 0.5), and the mean absolute error was 0.18 eV (20% of the mean size) in rev-vdW-DF2, 0.33 (37%) in r²SCAN+rVV10, 0.18 (21%) in optB88-vdW and 0.27 (30%) in RPBE. These are too few for a pass.", "A lower arrangement may exist. A fragment that is no step's reactant has seldom had such a start.", "Of 161 random states and tops on covered faces, a search twice as long from another seed found one lower by over 0.1 eV for 29 (18%), by 1.12 eV at most, and only a higher one for 25. It found one for 1 of the 2 that had none.", "In 14 random cases with no spin in the narrower cells, VASP's r²SCAN+rVV10 gave the saddles' heights over their two ends within 0.008 eV of this program's on average (1.0% of their mean size), and 0.04 eV at worst."], "search": "The learned potential PET-MAD relaxed 112 starts, and then 96 changes to the lowest. The starts brought the free molecule down onto the layer or into a hole in it, or took its poses from the clean face, so a lower form may lie behind a barrier. Some were set aside, as it broke up (13 starts); one of the slab's atoms left its site (4 starts); it left the surface (1 start). Another learned potential relaxed the lowest again. DFT relaxed 8 of the proposed structures. The given state is from one that was taken from the path of a step.", "reaction": "AlCl3(g) → AlCl3*", "its_energy_eV": {"covered": {"rev-vdW-DF2": -2.3, "r²SCAN+rVV10": -2.6, "optB88-vdW": -2.34, "RPBE": -0.84, "range": "1.76 eV, 87% of their mean size (0.30 eV without RPBE)", "signs": "agree"}, "clean": {"rev-vdW-DF2": -2.08, "r²SCAN+rVV10": -2.29, "optB88-vdW": -2.08, "RPBE": -1.08}}, "rise_from_the_clean_face_eV": {"rev-vdW-DF2": -0.22, "r²SCAN+rVV10": -0.31, "optB88-vdW": -0.26, "RPBE": 0.24, "range": "0.55 eV, 214% of their mean size (0.09 eV without RPBE)", "signs": "differ, but only by RPBE's"}, "entrance": "PET-MAD pressed the molecule through the layer onto the slab and lifted it off in several ways, and DFT relaxed only the highest point of the lowest one or two, with the height of its centre held and springs that keep its bonds from stretching far, which can raise it. A point whose layer then moved by over 0.8 Å is passed over, so the easiest way in may be lower. It lay 4.1 Å from the slab, and at -0.37 eV against the free molecule in rev-vdW-DF2. So no clear barrier over the gas was seen, but the potential may hide one further in. In rev-vdW-DF2 it takes 0.6 eV/Å to hold it there, so it's on a steep slope, and the top lies elsewhere. The layer moved by up to 0.3 Å in that relaxation, so a point further in may lie higher.", "in_rev-vdW-DF2": {"bonded": "Cl to 1 Al and 1 Ir; Cl to 1 Ir; Al to a spectator's F (×2)", "bonded_on_the_clean_face": "Al to 1 Al and 1 Ir; Cl to 1 Ir; Cl to 1 Al", "bonds_to_the_slab_Å": {"Cl2–Al(s)": [2.55], "Cl2–Ir(s)": [2.68], "Cl3–Ir(s)": [2.48]}, "own_bonds_Å": {"Al1–Cl2": 2.39, "Al1–Cl3": 2.33, "Al1–Cl4": 2.09}, "bader_charge_e": 0.42, "bader_charges_e": {"Al1": 2.47, "Cl2": -0.7, "Cl3": -0.58, "Cl4": -0.77}, "work_function_eV": {"the_layer_alone": 6.62, "with_it": 6.57}, "wavenumbers_cm-1": "60 90 113 142 168 184 196 219 255 355 360 564", "to_the_nearest_spectators_Å": ["Al1–F(l) 1.79", "Al1–F(l) 1.86", "Cl3–F(l) 2.93"], "structure_Å": "Al1 0.00 0.00 1.62; Cl2 2.14 -0.64 0.78; Cl3 -0.67 -2.13 0.96; Cl4 -0.20 -0.21 3.69; Al(s) 1.99 -2.17 -1.24; Ir(s) 1.17 0.42 -1.48; Ir(s) -0.62 -2.01 -1.52; F(l) -1.35 0.62 0.63; F(l) 0.79 1.68 1.52; F(l) 1.56 -3.72 -0.07"}, "notes": ["AlCl3* is bound differently on the clean face (Al to 1 Al and 1 Ir; Cl to 1 Ir; Cl to 1 Al), so the two faces' values are of unlike states."], "doubts": ["Some of these results are doubtful; see the notes after them."], "notes_on_the_results": {"doubts": ["AlCl3*, with the layer, moves an atom of the slab by about 1.5 Å, so it doesn't simply lie on the face as that was cut.", "In rev-vdW-DF2 2 of 8 starts of AlCl3* didn't stay as they were. The lowest of those became AlCl2* + Cl*, 0.10 eV above the given state, which may be short-lived.", "On PET-MAD 14 of 112 starts of AlCl3* broke up, so it may split where it reaches the slab, as most of those starts put it in a ready hole in the layer. Its state is only the lowest that stayed whole."]}, "run_times": ["a search for a fragment's layers with the learned potential PET-MAD (84 atoms): 1,885 s on 16 vCPUs (AMD EPYC).", "anneals by molecular dynamics, and relaxations with a learned potential, and not DFT (74 atoms): 93 s on one shared H100.", "relaxations with a learned potential, and not DFT, 2 runs (74 to 78 atoms): 2 s each on one shared H100.", "rev-vdW-DF2 relaxation of a slab in our DFT code, 13 runs (74 to 78 atoms): 33 to 331 s each on 16 vCPUs (AMD EPYC, Intel Xeon).", "rev-vdW-DF2 single point on a slab in our DFT code, with a search for lower electronic states, 7 runs (74 to 78 atoms): 20 to 277 s each on 16 vCPUs (AMD EPYC, Intel Xeon).", "a search for a fragment's poses with the learned potential PET-MAD (68 atoms): 515 s on 16 vCPUs (AMD EPYC).", "a search for a fragment's poses among spectators with the learned potential PET-MAD (78 atoms): 1,189 s on 16 vCPUs (Intel Xeon).", "r²SCAN+rVV10 single point on a slab in our DFT code, with a search for lower electronic states, 4 runs (74 to 78 atoms): 94 to 311 s each on 16 vCPUs (AMD EPYC, Intel Xeon).", "optB88-vdW single point on a slab in our DFT code, with a search for lower electronic states, 4 runs (74 to 78 atoms): 27 to 150 s each on 16 vCPUs (AMD EPYC, Intel Xeon).", "RPBE single point on a slab in our DFT code, with a search for lower electronic states, 4 runs (74 to 78 atoms): 21 to 61 s each on 16 vCPUs (AMD EPYC, Intel Xeon).", "rev-vdW-DF2 force constants of an adsorbate by finite differences in our DFT code (78 atoms): 317 s on 16 vCPUs (AMD EPYC).", "rev-vdW-DF2 relaxation with a molecule's height held in our DFT code, with the learned potential PET-MAD choosing the steps, 2 runs (78 atoms): 105 to 157 s each on 16 vCPUs (Intel Xeon)."]}